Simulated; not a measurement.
{"formula": "C6H22CuN4O8", "space_group": "P-1", "property": "electric field gradients and quadrupole couplings", "method": {"name": "r²SCAN+rVV10", "program": "dft", "known_error": "In our tests on 74 crystals, none a known magnet or with a U, 83 quadrupole couplings lay typically 10% from the measured ones, but small ones can be far off, and in four salts with nearly degenerate d orbitals Fe's Mössbauer splittings were mostly 1.6 to 3 times too large."}, "notes": ["The gradients are for atoms at rest. Vzz is the tensor's principal value of largest size. A coupling is the size of eQVzz/h, for the isotope's tabulated quadrupole moment Q (Stone, IAEA, INDC(NDS)-0833, 2021). A site's number counts its element's sites in the structure's order.", "The gradients are those of the magnetic state, whose order, uneven filling of the orbitals or slight distortion can give a site a gradient or an asymmetry that the structure's symmetry forbids. Where it makes a site's atoms differ, the largest is given. An NQR line leaves out the hyperfine field of that order, which would split it.", "Our tests had no ²H, and no ¹⁴N in a molecule. Where water or a CH₃, NH₃ or NH₄ group turns, a measured coupling is an average, and can be far smaller.", "The remaining notes are on the crystal's structure and ground state.", "Without a U, the gap in r²SCAN+rVV10 of a compound with moments on an open d shell can be several times too narrow.", "r²SCAN+rVV10 can choose the wrong magnetic order, or give one to a crystal that really has none."], "caution": "Some of these results are doubtful; see the notes after them.", "structure": {"cell": {"a": 6.385, "b": 7.252, "c": 7.682, "alpha": 111.48, "beta": 94, "gamma": 108.54}, "sites": [["N", "2i", 0.1351, 0.8785, 0.1572], ["N", "2i", 0.2838, 0.1125, 0.9132], ["H", "2i", 0.0129, 0.7194, 0.3368], ["H", "2i", 0.136, 0.9904, 0.6255], ["H", "2i", 0.1309, 0.4119, 0.906], ["H", "2i", 0.192, 0.329, 0.3953], ["H", "2i", 0.2097, 0.4577, 0.2698], ["H", "2i", 0.2308, 0.7945, 0.0949], ["H", "2i", 0.2393, 1.0052, 0.2783], ["H", "2i", 0.1856, 0.6648, 0.7021], ["H", "2i", 0.3536, -0.0022, 0.8753], ["H", "2i", 0.4007, 0.2494, 0.0168], ["H", "2i", 0.4161, 0.693, 0.6345], ["Cu", "1a", 0, 0, 0], ["C", "2i", 0.0491, 0.2563, 0.7862], ["C", "2i", 0.2199, 0.1474, 0.7442], ["C", "2i", 0.4202, 0.273, 0.6832], ["O", "2i", 0.1001, 0.3491, 0.3018], ["O", "2i", 0.3491, 0.7147, 0.7476], ["O", "2i", 0.3841, 0.2584, 0.5139], ["O", "2i", 0.3964, 0.6206, 0.1975]], "relaxed_in": "r²SCAN+rVV10", "starting_structure": "a measured one from the Crystallography Open Database"}, "values": {"sites": {"N1": {"Vzz_1e21_V_per_m2": -5.85, "asymmetry": 0.49, "isotope": "14N", "quadrupole_coupling_size_MHz": 2.89, "highest_NQR_line_MHz": 2.52}, "N2": {"Vzz_1e21_V_per_m2": -5.56, "asymmetry": 0.57, "isotope": "14N", "quadrupole_coupling_size_MHz": 2.75, "highest_NQR_line_MHz": 2.45}, "H1": {"Vzz_1e21_V_per_m2": 2.7, "asymmetry": 0.04, "isotope": "2H", "quadrupole_coupling_size_MHz": 0.187, "highest_NQR_line_MHz": 0.142}, "H2": {"Vzz_1e21_V_per_m2": 2.67, "asymmetry": 0.04, "isotope": "2H", "quadrupole_coupling_size_MHz": 0.185, "highest_NQR_line_MHz": 0.14}, "H3": {"Vzz_1e21_V_per_m2": 2.67, "asymmetry": 0.05, "isotope": "2H", "quadrupole_coupling_size_MHz": 0.184, "highest_NQR_line_MHz": 0.141}, "H4": {"Vzz_1e21_V_per_m2": 3.57, "asymmetry": 0.11, "isotope": "2H", "quadrupole_coupling_size_MHz": 0.247, "highest_NQR_line_MHz": 0.192}, "H5": {"Vzz_1e21_V_per_m2": 2.93, "asymmetry": 0.14, "isotope": "2H", "quadrupole_coupling_size_MHz": 0.202, "highest_NQR_line_MHz": 0.159}, "H6": {"Vzz_1e21_V_per_m2": 3.39, "asymmetry": 0.12, "isotope": "2H", "quadrupole_coupling_size_MHz": 0.234, "highest_NQR_line_MHz": 0.183}, "H7": {"Vzz_1e21_V_per_m2": 3.04, "asymmetry": 0.1, "isotope": "2H", "quadrupole_coupling_size_MHz": 0.21, "highest_NQR_line_MHz": 0.163}, "H8": {"Vzz_1e21_V_per_m2": 3.46, "asymmetry": 0.11, "isotope": "2H", "quadrupole_coupling_size_MHz": 0.239, "highest_NQR_line_MHz": 0.186}, "H9": {"Vzz_1e21_V_per_m2": 2.97, "asymmetry": 0.1, "isotope": "2H", "quadrupole_coupling_size_MHz": 0.205, "highest_NQR_line_MHz": 0.159}, "H10": {"Vzz_1e21_V_per_m2": 3.28, "asymmetry": 0.08, "isotope": "2H", "quadrupole_coupling_size_MHz": 0.227, "highest_NQR_line_MHz": 0.175}, "H11": {"Vzz_1e21_V_per_m2": 3.51, "asymmetry": 0.13, "isotope": "2H", "quadrupole_coupling_size_MHz": 0.242, "highest_NQR_line_MHz": 0.189}, "Cu": {"Vzz_1e21_V_per_m2": -7.65, "asymmetry": 0.19, "Vzz_axis": "at 89° to its shortest bond (to N)", "isotope": "63Cu", "quadrupole_coupling_size_MHz": 40.7, "highest_NQR_line_MHz": 20.5}, "C1": {"Vzz_1e21_V_per_m2": 2.68, "asymmetry": 0.46}, "C2": {"Vzz_1e21_V_per_m2": 2.27, "asymmetry": 0.08}, "C3": {"Vzz_1e21_V_per_m2": 3.91, "asymmetry": 0.29}, "O1": {"Vzz_1e21_V_per_m2": -12.2, "asymmetry": 0.85, "isotope": "17O", "quadrupole_coupling_size_MHz": 7.56, "highest_NQR_line_MHz": 2.05}, "O2": {"Vzz_1e21_V_per_m2": -12.9, "asymmetry": 0.85, "isotope": "17O", "quadrupole_coupling_size_MHz": 8.0, "highest_NQR_line_MHz": 2.17}, "O3": {"Vzz_1e21_V_per_m2": -12.3, "asymmetry": 0.66, "isotope": "17O", "quadrupole_coupling_size_MHz": 7.62, "highest_NQR_line_MHz": 2.13}, "O4": {"Vzz_1e21_V_per_m2": -12.5, "asymmetry": 0.45, "isotope": "17O", "quadrupole_coupling_size_MHz": 7.72, "highest_NQR_line_MHz": 2.23}}}, "ground_state": {"method": "r²SCAN+rVV10", "program": "dft", "energy_above_hull_meV_per_atom": 83, "magnetic_order": "ferromagnetic", "kind_of_order_is_decided_in_this_method": false}, "notes_on_the_results": {"notes": ["By Löwdin's projections, Cu's d orbitals hold 9.37 electrons, and dxy + dx²−y² − (dxz + dyz)/2 − dz² is −0.56, with z along the axis of Vzz. These counts move charge from anions to cations, so they compare only between sites with like neighbours, and to about 0.03 electron. A positive imbalance makes Vzz more positive, but uneven p orbitals, which aren't counted, often outweigh it.", "Where the asymmetry is near 1, Vzz's sign and axis say little.", "The remaining notes are on the crystal's structure and ground state.", "Its volume ends 6% smaller than in the measured structure from which it began. The calculation leaves out thermal and zero-point expansion.", "The magnetic order is undecided, since the lowest states are too close to rank with confidence."]}, "run_times": {"this_property": ["r²SCAN+rVV10 single point with electric field gradients (41 atoms, 160 k-points, spin-polarised): 68 s on 16 vCPUs (Intel Xeon).", "r²SCAN+rVV10 single point (41 atoms, 160 k-points, spin-polarised): 70 s on 16 vCPUs (AMD EPYC).", "Together these used 37 vCPU-minutes."]}}